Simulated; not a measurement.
{"step": "Rh(cyclo[CCHCHCHCH])(cod)* → Rh(cod)* + cyclo[CCHCHCHCH]*", "abbreviations": {"cod": "1,5-cyclooctadiene, C8H12"}, "face": "Rh(100)", "about": "Part of a network of reactions for the thermal atomic layer deposition of Rh on itself. The slab was cut from the crystal at rev-vdW-DF2's lattice (a = 3.811 Å), and is 7.6 Å thick, with its lowest 60% of atoms held. In rev-vdW-DF2 its surface energy is 14% above that of the lowest face that was tried, (111). In rev-vdW-DF2's tests of this slab with Cl, CO and an adatom, a finer k-mesh than the energies' moved an energy of adsorption by up to 0.01 eV (0.6%), a wider cell (where the site was the same) by 0.007 eV (0.4%), and more held layers by 0.02 eV (1.1%), where the percentages are of those energies' mean size.", "method": "Plane-wave PAW DFT in our DFT code. rev-vdW-DF2 made the structures and vibrations, from starts that learned potentials proposed, and r²SCAN+rVV10, optB88-vdW and RPBE are single points on those structures. optB88-vdW is close kin to rev-vdW-DF2, so their agreement shows little, and RPBE has no dispersion, so it binds large fragments too weakly. A star marks what is adsorbed. Each fragment is alone in its cell on a clean face, where a film that grows is crowded and rough. Energies are electronic, with no zero-point energy unless they say so. The slab is Rh125, with its lowest 75 atoms held, in a cell of 1.82 nm² by 27.5 Å, with a dipole correction. Its k-mesh is 2×2 shifted for structures and 3×3 shifted for energies, which are extrapolated from a Gaussian smearing of 0.2 eV. Each energy had a search for lower electronic states. rev-vdW-DF2's also tested for a magnet, and the other methods have spin only where it found one. Wavenumbers are with the slab held still, so by the reduced mass the stretch of a bond to one of its atoms is too low, by up to about half where that atom is much the lighter. Reactants and products are each at their lowest found, and apart, from runs that aren't among those timed here. Atoms count as bonded within 1.22 times the sum of their covalent radii plus 0.1 Å, and hollows of different stacking aren't told apart.", "search": "The learned potential PET-MAD began 32 scans, and refined the lowest, which it also tried at 24 other places. Another learned potential climbed from 32 copies of the lowest tops. DFT tried 3 of the lowest paths, and a lower one may exist. Moves between sites and conformers are taken to be faster than the step. One calculator jumped between all these structures, which is the likely cause of any warning on its trajectory's energy.", "known_errors": ["Against 15 barriers of small molecules on Ru, Rh, Ir and NiAl, derived from measurements (three are those of functionals that match molecular beams, one of them RPBE), the mean absolute error was 0.41 eV (46% of the mean size) in rev-vdW-DF2, 0.50 (55%) in r²SCAN+rVV10, 0.35 (39%) in optB88-vdW and 0.16 (18%) in RPBE. On average rev-vdW-DF2 put the 7 from the gas 0.56 eV (77%) too low, the 5 splittings on the surface 0.29 eV (31%) too low and the 3 recombinations 0.28 eV (22%) too high. In rev-vdW-DF2, 29 differences between them of over 0.2 eV (0.87 on average) were 58% off, and 86% had the right sign. So rev-vdW-DF2 missed our pass mark (0.2 eV and 25%, with differences under 50% off and 85% right in sign). RPBE met it. Trends between faces are barely tested. No measured case had a halogen, a precursor or a large ligand, or was on Mo or a silicide.", "In all 26 whole reactions that were checked against tabulated enthalpies (of metal halides, carbonyls and RuO₄), all four methods put the way from the gaseous precursor to the film too far uphill, by a mean 1.6 to 1.9 eV a molecule (47% to 57% of the mean size). Their spread doesn't show this error, and how it's shared among the steps is unknown.", "A random 162 steps were searched again on PET-MAD alone, about three times as hard and from another seed. In rev-vdW-DF2 its top was over 0.1 eV lower (about 14% of a typical barrier) in 24, and that much higher in 11. Only 10 of the lower ones were converged saddles that lead to the products, and those were at most 0.5 eV lower.", "As a test of the program alone, VASP made r²SCAN+rVV10 single points on the same structures for 1099 steps of smaller fragments without spin. Its barriers differed from our DFT code's by a mean 0.004 eV (0.6% of their mean size), and by at most 0.03."], "outcome": "The top is a saddle that was converged on DFT's forces, with a negative curvature along its mode. DFT relaxations from its two sides gave the structures before and after it. Those could stop at 0.05 eV/Å, so either may be a shelf and no true minimum.", "top_above_the_reactants_eV": {"rev-vdW-DF2": 0.63, "r²SCAN+rVV10": 0.69, "optB88-vdW": 0.56, "RPBE": 0.33, "range": "0.36 eV, 65% of their mean size (0.13 eV without RPBE)"}, "reaction_energy_eV": {"rev-vdW-DF2": 0.55, "r²SCAN+rVV10": 0.62, "optB88-vdW": 0.45, "RPBE": 0.07, "range": "0.55 eV, 130% of their mean size (0.17 eV without RPBE)", "signs": "agree"}, "rates": {"about": "By transition-state theory, at kT/h over the highest in free energy of the top and the two sides, with no tunnelling, diffusion or count of equivalent paths. Where two fragments meet, a constant is per site, and is to be multiplied by both coverages. The adsorbate's atoms vibrate harmonically on a rigid slab, with imaginary modes and those under 50 cm⁻¹ raised to that, which understates the entropy of what is loosely bound.", "°C": [200, 300, 400], "forward": {"rev-vdW-DF2_zero_point_change_to_the_top_eV": 0.04, "rev-vdW-DF2_prefactor_over_the_top_at_300_°C_per_s": "6.8e+12", "log10_rate_constant_per_s": {"rev-vdW-DF2": [5.7, 7.0, 7.9], "r²SCAN+rVV10": [5.0, 6.4, 7.4], "optB88-vdW": [6.4, 7.6, 8.4], "RPBE": [8.8, 9.6, 10.1], "range": [3.8, 3.2, 2.7], "range_without_RPBE": [1.4, 1.2, 1.0]}}, "backward": {"rev-vdW-DF2_zero_point_change_to_the_top_eV": -0.02, "rev-vdW-DF2_prefactor_over_the_top_at_300_°C_per_s": "2.0e+12", "log10_rate_constant_per_s": {"rev-vdW-DF2": [11.7, 11.8, 11.9], "r²SCAN+rVV10": [11.7, 11.8, 11.9], "optB88-vdW": [11.3, 11.5, 11.6], "RPBE": [9.7, 10.2, 10.5], "range": [2.0, 1.6, 1.4], "range_without_RPBE": [0.4, 0.3, 0.3]}}}, "in_rev-vdW-DF2": {"apart": {"Rh(cyclo[CCHCHCHCH])(cod)*": "Rh to 4 Rh; C to 1 Rh (×5); H to 1 Rh; C to 2 Rh", "Rh(cod)*": "Rh to 4 Rh", "cyclo[CCHCHCHCH]*": "C to 1 Rh (×5)"}, "along_the_path": {"before": {"eV_against_the_top_on_the_structures_mesh": -0.59, "parting_Rh1–C22_Å": 2.17, "bonded": "Rh to 4 Rh; C to 1 Rh (×4); C to 2 Rh"}, "top": {"eV_against_the_top_on_the_structures_mesh": 0.0, "parting_Rh1–C22_Å": 3.12, "bonded": "Rh to 4 Rh; C to 2 Rh (×2); C to 1 Rh (×3)"}, "after": {"eV_against_the_top_on_the_structures_mesh": -0.02, "parting_Rh1–C22_Å": 3.26, "bonded": "Rh to 4 Rh; C to 2 Rh (×2); C to 1 Rh (×3)"}}, "at_the_top": {"bonds_to_the_slab_Å": {"Rh1–Rh(s)": [2.63, 2.65, 2.66, 2.67], "C22–Rh(s)": [1.96, 2.33], "C23–Rh(s)": [2.23, 2.46], "C25–Rh(s)": [2.11], "C27–Rh(s)": [2.32], "C29–Rh(s)": [2.1]}, "own_bonds_Å": {"Rh1–C2": 2.18, "Rh1–C4": 2.19, "C2–C4": 1.41, "C4–C6": 1.52, "C6–C9": 1.54, "Rh1–C12": 2.17, "C9–C12": 1.51, "Rh1–C14": 2.2, "C12–C14": 1.41, "C14–C16": 1.52, "C2–C19": 1.51, "C16–C19": 1.54, "C22–C23": 1.49, "C23–C25": 1.48, "C25–C27": 1.47, "C22–C29": 1.45, "C27–C29": 1.44}, "bader_charge_e": -0.1, "bader_charges_e": {"Rh1": 0.24, "C2": -0.08, "C4": -0.09, "C6": 0.05, "C9": 0.05, "C12": -0.09, "C14": -0.08, "C16": 0.05, "C19": 0.05, "C22": -0.18, "C23": -0.15, "C25": -0.09, "C27": -0.08, "C29": -0.09}, "work_function_eV": {"clean": 5.37, "with_it": 4.39}, "d_band_centre_of_the_bonded_atoms_when_clean_eV": -1.69, "largest_move_of_a_slab_atom_Å": 0.2, "wavenumbers_cm-1": "34i 43 47 52 83 107 107 141 172 174 189 228 250 264 300 318 341 342 397 414 446 478 482 521 563 659 667 707 740 744 750 752 764 804 809 809 824 849 856 868 912 921 942 949 961 971 990 991 1032 1052 1070 1097 1139 1157 1163 1166 1201 1210 1222 1236 1280 1286 1291 1316 1318 1321 1351 1355 1408 1416 1434 1459 1461 1470 2887 2893 2922 2928 2946 2952 2954 2962 2967 2983 2990 3001 3022 3043 3089 3102", "structure_Å": "Rh1 0.00 0.00 1.89; C2 1.82 -0.02 3.09; H3 2.63 -0.39 2.46; C4 0.93 -0.98 3.61; H5 1.10 -2.01 3.28; C6 0.11 -0.81 4.87; H7 0.64 -0.14 5.57; H8 0.02 -1.78 5.38; C9 -1.31 -0.26 4.59; H10 -1.97 -1.11 4.35; H11 -1.73 0.21 5.50; C12 -1.36 0.70 3.43; H13 -2.34 0.80 2.95; C14 -0.43 1.73 3.17; H15 -0.77 2.53 2.50; C16 0.75 2.09 4.06; H17 0.91 3.17 4.00; H18 0.49 1.88 5.11; C19 2.04 1.36 3.66; H20 2.56 1.95 2.88; H21 2.74 1.31 4.52; C22 -1.92 -2.44 1.64; C23 -3.39 -2.58 1.81; H24 -3.96 -1.82 2.39; C25 -3.62 -4.01 2.11; H26 -4.48 -4.37 2.68; C27 -2.29 -4.61 2.29; H28 -2.15 -5.62 2.70; C29 -1.27 -3.61 2.20; H30 -0.25 -3.69 2.57; Rh(s) 1.27 -1.40 0.03; Rh(s) 1.30 1.32 0.02; Rh(s) -1.42 -1.35 0.09; Rh(s) -1.42 1.28 0.02; Rh(s) -1.42 -4.18 0.19; Rh(s) -4.15 -4.14 0.07; Rh(s) -4.12 -1.43 0.04"}}, "notes": ["Whatever has over nine atoms other than H is in a wider cell than the rest. Each energy is taken against its own cell's clean slab."], "doubts": ["Some of these results are doubtful; see the notes after them."], "notes_on_the_results": {"doubts": ["Rh(cyclo[CCHCHCHCH])(cod)* has a ring that lies on the slab, and holds its Rh by only one carbon, so it's well on the way to splitting."]}, "run_times": ["a search for a fragment's poses with the learned potential PET-MAD (155 atoms): 1,895 s on 16 vCPUs (Intel Xeon).", "a search for a step's saddles with the learned potential PET-MAD (155 atoms): 4,354 s on 16 vCPUs (Intel Xeon).", "rev-vdW-DF2 search for a saddle and its ends in our DFT code, with the learned potential PET-MAD choosing the steps, 2 runs (155 atoms): 1,959 to 3,541 s each on 16 vCPUs (AMD EPYC, Intel Xeon).", "rev-vdW-DF2 relaxation of a slab in our DFT code (125 atoms): 209 s on 16 vCPUs (Intel Xeon).", "a run of our DFT code that needed more memory, 2 runs (125 to 155 atoms): 245 to 1,071 s each on 16 vCPUs (AMD EPYC, Intel Xeon).", "rev-vdW-DF2 single point on a slab in our DFT code, with a search for lower electronic states, 2 runs (125 to 155 atoms): 557 to 957 s each on 32 vCPUs (AMD EPYC, Intel Xeon).", "r²SCAN+rVV10 single point on a slab in our DFT code, with a search for lower electronic states, 2 runs (125 to 155 atoms): 551 to 556 s each on 16 vCPUs (AMD EPYC, Intel Xeon).", "optB88-vdW single point on a slab in our DFT code, with a search for lower electronic states, 2 runs (125 to 155 atoms): 224 to 284 s each on 16 vCPUs (AMD EPYC).", "RPBE single point on a slab in our DFT code, with a search for lower electronic states, 2 runs (125 to 155 atoms): 101 to 438 s each on 16 vCPUs (AMD EPYC, Intel Xeon).", "rev-vdW-DF2 single point on a slab in our DFT code, with a search for lower electronic states (125 atoms): 273 s on 16 vCPUs (Intel Xeon).", "searches for saddles and their ends with a learned potential, and not DFT (155 atoms): 44 s on one shared H100.", "rev-vdW-DF2 force constants of an adsorbate by finite differences in our DFT code, 5 runs (155 atoms): 1,679 to 3,018 s each on 16 vCPUs (AMD EPYC, Intel Xeon)."]}